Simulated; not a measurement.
{"material": "A free film of wurtzite (P6₃mc) ZnO with (10-10) faces, 6 layers of cations thick, in a 2×1 cell, at its crystal's own lattice, bare", "series": ["A free film of wurtzite (P6₃mc) ZnO with (10-10) faces, 6 layers of cations thick, at its crystal's own lattice, bare. What changes is the cell, in which a larger one allows more reconstructions.", "A free film of wurtzite (P6₃mc) ZnO with (10-10) faces, 6 layers of cations thick, in a 2×1 cell, at its crystal's own lattice, with both faces ended alike. What changes is the ending.", "A free film of a compound in the phase wurtzite (P6₃mc) with (10-10) faces, 6 layers of cations thick, in a 2×1 cell, at its crystal's own lattice, bare. What changes is the compound."], "method": "Plane-wave PAW DFT in VASP 6.6.1, with static nuclei and a 600 eV cutoff, on a neutral periodic film of Zn24O24 with 14 Å of vacuum and a dipole correction. It was cut from the crystal's r²SCAN+rVV10 structure (indexed on a cell of 3.231, 3.231 and 5.200 Å at 90.0°, 90.0° and 120.0°), with a face of 6.461 × 5.200 Å at 90.0°. Energies are on a 3×2 k-mesh that is shifted off Γ. Levels are on a 3×4 one with Γ, which can miss a band's edge, and so are HSE06's energies, as differences from r²SCAN+rVV10's. One-shot HSE06 is HSE06's energy and levels on r²SCAN+rVV10's orbitals, without self-consistency. There is no vibrational energy, substrate or electrode. The learned potential PET-MAD, with an electrostatic term of ours, relaxed 344 arrangements of a face on 2 cuts of the crystal, with the inside held, and then 35 whole films. With its steps, r²SCAN+rVV10 relaxed 2 structures, and this is the lowest that keeps the phase. The others ended +0.15 eV from it. No larger cell was searched, and no other phase unless the film fell into it. Every atom was free, with no symmetry. The other functionals' values are single points on that structure and on its crystal's. By our own marks, a film keeps its phase if at most a twentieth of its middle layers' bonds break, as few are new, and as vectors they lie within 0.28 Å of the crystal's on average. A bond that moves by over 1.2 Å counts as broken.", "known_errors": ["r²SCAN+rVV10's bare surface energies, as means over Wulff shapes, against 17 measured on oxides, nearly all by calorimetry on powders: 28% off on average (our mark is 25%), and 7 are too large in size; the changes between them are 79% off (mark 50%), and 37 of 49 go the right way. This missed our marks. The measurements disagree too: monoclinic ZrO2 has 3.45 J/m² by its heat of solution (Radha et al., 2009), and 1.93 by that of adsorbing water (Drazin and Castro, 2015).", "r²SCAN+rVV10's shifts of the outer atoms, against 18 from diffraction on TiO2, Al2O3, MgO and ZnO: 64% off on average (our mark is 40%), and 12 are too large in size; 16 of 18 have the right sign. This missed our marks.", "The crystals' ionisation energies in HSE06, one-shot or self-consistent, against 9 from photoemission on oxides and GaN: 7% off on average (our mark is 10%), and 3 are too large in size; the changes between them are 71% off (mark 50%), and 24 of 27 go the right way. This missed our marks.", "A search with twice the effort, from another seed, found a lower form, by over 0.02 J/m², in 0 of 40 bare films that keep their phase. The largest gain was 0.00 J/m², or 0% of their mean surface energy.", "The records give the forms so found, but a film with no such start may have missed as much.", "In PBEsol, Quantum ESPRESSO's energies for each area differ from VASP's by 1.1% on average, in 82 of our bare films.", "On average over the 27 of our bare ZnO films that had both, one-shot HSE06 differs from self-consistent HSE06 by 0.4% in the energy for each area, +0.32 eV (+5.0%) in the ionisation energy and +0.09 eV (+3.4%) in the gap."], "thickness_at_the_crystal's_density_nm": 1.68, "r²SCAN+rVV10_phase": "Of the 48 bonds that its middle has as cut, it has broken 0, and it has made 0 new. As vectors they lie 0.03 Å from the crystal's. The coordination there is 4.0. So it keeps its phase.", "energies": {"about": "The film's energy over that of its crystal, for the area of its two faces, so it's their mean.", "surface_energy_J_per_m2": {"r²SCAN+rVV10": 1.293, "r²SCAN": 1.118, "PBEsol": 1.0, "LDA": 1.133, "one-shot HSE06": 1.009, "spread_as_percent_of_the_main_value": 23}, "the_compound's_usual_phase": "wurtzite (P6₃mc)", "the_film's_energy_over_that_phase's_crystal_meV_per_cation": {"r²SCAN+rVV10": 225.9, "r²SCAN": 195.3, "PBEsol": 174.7, "LDA": 198.1, "one-shot HSE06": 176.3}}, "r²SCAN+rVV10_stress": {"about": "The film's stress beyond its crystal's, as the mean of its two faces. It's positive where a face would shrink, and x is along the cell's first axis.", "surface_stress_N_per_m": {"xx": -1.52, "yy": -1.23, "xy": 0.0}}, "r²SCAN+rVV10_polarisation": {"cations'_mean_shift_against_the_anions_along_x_y_and_the_normal_A": {"in_the_crystal": [0.0, 0.624, 0.0], "in_the_film's_middle": [0.0, 0.628, 0.001]}, "about_that_shift": "The film's is the crystal's, plus the mean change in each middle cation's offset from the centre of the 5 anions that are its nearest in the unstrained crystal.", "that_shift_in_the_middle_along_the_crystal's_as_percent_of_it": 101}, "levels_eV": {"the_top's_vacuum_over_the_bottom's": {"r²SCAN+rVV10": -0.01, "r²SCAN": -0.01, "PBEsol": -0.01, "LDA": -0.01}, "about_the_edges": "Against the vacuum beside each face. The film's own edges are its last filled and first empty levels, wherever in the film they lie. The crystal's edges are those of the bulk, placed by the mean potential at the middle layers' cations, so they leave out surface states and confinement.", "the_film's_own_edges": {"r²SCAN+rVV10": {"top": {"ionisation_energy": 5.91, "electron_affinity": 4.8}, "bottom": {"ionisation_energy": 5.92, "electron_affinity": 4.81}, "gap": 1.11}, "one-shot HSE06": {"top": {"ionisation_energy": 6.99, "electron_affinity": 4.53}, "bottom": {"ionisation_energy": 7.0, "electron_affinity": 4.54}, "gap": 2.46}}, "the_crystal's_edges": {"r²SCAN+rVV10": {"top": {"ionisation_energy": 6.24, "electron_affinity": 5.06}, "bottom": {"ionisation_energy": 6.26, "electron_affinity": 5.07}, "gap": 1.19}, "one-shot HSE06": {"top": {"ionisation_energy": 7.3, "electron_affinity": 4.73}, "bottom": {"ionisation_energy": 7.32, "electron_affinity": 4.74}, "gap": 2.58}}}, "r²SCAN+rVV10_structure": {"about": "Coordinations are Hoppe's effective ones, with their weighted bond lengths. An anion's charge is Bader's, with its hydrogens'. A face's anions are those down to 1.2 Å under its outer layer of cations.", "space_group_within_0.05_A": "Pmc2_1", "its_cut_leaves_two_like_faces": true, "the_crystal": {"coordination": 4.0, "bond_A": 1.969, "bader_charge_e": 1.27, "anions": ["4 O on 4 cations at 1.97 Å, -1.27 e"]}, "layers_of_cations_from_the_top": {"coordination": [3.4, 4.0, 4.0, 4.0, 4.0, 3.4], "bond_A": [1.923, 1.969, 1.969, 1.969, 1.969, 1.923], "bader_charge_e": [1.24, 1.26, 1.27, 1.27, 1.26, 1.24]}, "spacings_between_them_A": [2.703, 2.783, 2.792, 2.784, 2.702], "their_changes_from_the_crystal's_percent": [-3.4, -0.5, -0.2, -0.5, -3.4], "each_face's_anions_and_any_foreign_ones_inside": {"top": ["2 O on 3 cations at 1.89 Å, -1.22 e", "2 O on 4 cations at 1.95 Å, -1.25 e"], "bottom": ["2 O on 3 cations at 1.89 Å, -1.22 e", "2 O on 4 cations at 1.95 Å, -1.25 e"]}, "cell_A": [[6.461, 0.0, 0.0], [0.0, 5.2, 0.0], [0.0, 0.0, 28.9]], "fractional_positions": {"O": "0.4999 0.8770 0.7581; 0.9999 0.8770 0.7581; 0.2501 0.3712 0.7251; 0.7501 0.3712 0.7251; 0.2500 0.8726 0.6622; 0.7500 0.8726 0.6622; 0.0001 0.3709 0.6284; 0.5001 0.3709 0.6284; 0.9999 0.8735 0.5650; 0.4999 0.8735 0.5650; 0.7500 0.3736 0.5318; 0.2500 0.3736 0.5318; 0.7498 0.8743 0.4682; 0.2498 0.8743 0.4682; 0.9999 0.3747 0.4350; 0.5000 0.3747 0.4350; 0.9999 0.8729 0.3716; 0.4999 0.8729 0.3716; 0.7500 0.3746 0.3378; 0.2500 0.3746 0.3378; 0.7499 0.8738 0.2749; 0.2499 0.8738 0.2749; 0.4999 0.3799 0.2419; 0.9999 0.3799 0.2419", "Zn": "0.5001 0.5283 0.7466; 0.0001 0.5283 0.7466; 0.2499 0.9928 0.7297; 0.7498 0.9928 0.7297; 0.2501 0.4956 0.6590; 0.7501 0.4956 0.6590; 0.0000 0.9899 0.6302; 0.5000 0.9899 0.6302; 0.0000 0.4942 0.5637; 0.5000 0.4942 0.5637; 0.7499 0.9939 0.5329; 0.2499 0.9939 0.5329; 0.2499 0.4946 0.4671; 0.7499 0.4946 0.4671; 0.9998 0.9955 0.4363; 0.4998 0.9955 0.4363; 0.0000 0.4920 0.3698; 0.5000 0.4920 0.3698; 0.7499 0.9974 0.3410; 0.2499 0.9974 0.3410; 0.7499 0.4953 0.2703; 0.2499 0.4953 0.2703; 0.4999 0.0313 0.2534; 0.9999 0.0313 0.2534"}}, "run_times": ["a crystal's r²SCAN+rVV10 relaxation in VASP, with steps from PET-MAD (4 atoms): 283 s on 8 vCPUs (AMD EPYC).", "a search of the faces with the learned potential PET-MAD, 6 runs (24 to 48 atoms): 106 to 250 s each on 16 vCPUs (AMD EPYC, Intel Xeon).", "a film's r²SCAN+rVV10 relaxation in VASP, with steps from PET-MAD, 3 runs (24 to 48 atoms): 346 to 1,386 s each on 16 vCPUs (Intel Xeon).", "a film's r²SCAN+rVV10 relaxation in VASP, with steps from PET-MAD (48 atoms): 555 s on 32 vCPUs (Intel Xeon).", "relaxations with the learned potential PET-MAD, 2 runs (24 to 48 atoms): 11 to 14 s each on 8 vCPUs (AMD EPYC).", "a film's single points in VASP, in r²SCAN+rVV10, r²SCAN, PBEsol and the LDA, with Bader's charges by critic2 (48 atoms): 2,185 s on 16 vCPUs (AMD EPYC).", "a film's one-shot HSE06 single point in VASP, after one in r²SCAN+rVV10 (48 atoms): 2,139 s on 16 vCPUs (AMD EPYC).", "a crystal's single points in VASP, in r²SCAN+rVV10, r²SCAN, PBEsol and the LDA, with Bader's charges by critic2, 2 runs (4 to 8 atoms): 258 to 281 s each on 8 vCPUs (AMD EPYC, Intel Xeon).", "a crystal's one-shot HSE06 single point in VASP, after one in r²SCAN+rVV10 (8 atoms): 327 s on 16 vCPUs (AMD EPYC).", "a crystal's one-shot HSE06 single point in VASP, after one in r²SCAN+rVV10 (4 atoms): 370 s on 8 vCPUs (AMD EPYC)."]}